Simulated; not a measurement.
{"formula": "Mn2CoAl", "space_group": "P4mm", "property": "plasma frequency and Fermi velocity", "method": {"name": "r²SCAN", "program": "The DFT code and BoltzTraP2 26.3.1", "known_error": "In our tests on 28 metals, its plasma frequencies missed the measured ones by 13% in the median and were mostly too high, most of all in the magnets Fe and FeSn, at 1.7 and 2.6 times the measured."}, "notes": ["BoltzTraP2 interpolated the bands from 354 irreducible k-points. The sums over the Fermi surface are at 300 K, without spin–orbit coupling. The plasma frequency is Drude's, unscreened. All electrons are taken to have one mean free path λ, which isn't calculated. Correlations that make electrons heavier are left out.", "These are the figures of the magnetic order that is given, and can change much with that order.", "The remaining notes are on the crystal's structure and ground state.", "r²SCAN puts the magnetic metals Cr, Fe and Co too low in energy beside many of their compounds, so one that has been made can seem unstable, most of all where that element is among its competing phases.", "r²SCAN can give a metal moments that are too large, or that the real one lacks, and can choose the wrong order.", "r²SCAN's large moments on Mn made several metals' volumes over 5% too large in our tests."], "caution": "The crystal's structure or ground state is in some doubt; see the notes after the results.", "structure": {"cell": {"a": 2.963, "c": 5.829}, "sites": [["Mn", "1a", 0, 0, 0], ["Mn", "1b", 0.5, 0.5, 0.2563], ["Co", "1a", 0, 0, 0.4937], ["Al", "1b", 0.5, 0.5, 0.7214]], "relaxed_in": "r²SCAN", "starting_structure": "a calculated one from the Alexandria database"}, "values": {"plasma_frequency_eV": 3.78, "rms_fermi_velocity_1e5_m_per_s": 3.7, "resistivity_times_mean_free_path_1e-16_ohm_m2": 14.8, "lowest_plasma_frequency_eV": 2.58, "highest_plasma_frequency_eV": 4.26, "resistivity_times_mean_free_path_along_best_axis_1e-16_ohm_m2": 13.1, "resistivity_times_mean_free_path_along_worst_axis_1e-16_ohm_m2": 19.5, "spin_polarisation_of_current_percent": -25}, "ground_state": {"method": "r²SCAN", "program": "dft", "energy_above_hull_meV_per_atom": 37, "magnetic_order": "ferrimagnetic"}, "notes_on_the_results": {"notes": ["The plasma frequency is 4.26 eV in the ab plane and 2.58 along c, with a root mean square of 3.78.", "The resistivity times λ is 13.1 × 10⁻¹⁶ Ω m² in the ab plane and 19.5 along c, with a harmonic mean of 14.8.", "The mean plasma frequency is 2.31 eV for the majority spin and 3.00 eV for the minority spin, which add in squares. In these sums the two spins have 0.39 and 0.12 states per eV and atom, with root-mean-square velocities of 2.58 and 6.11 × 10⁵ m/s. With one relaxation time, the current's spin polarisation is 25%, in favour of the minority spin.", "The remaining notes are on the crystal's structure and ground state.", "The crystal lies 37 meV per atom above another structure of this formula, one from our own calculations in space group Fm-3m.", "Another structure of this formula, one from the Materials Project in space group F-43m, lies 8 meV per atom below the crystal."]}, "run_times": {"this_property": ["r²SCAN single point with band energies (4 atoms, 3,872 k-points, bands at 140 k-points, spin-polarised): 36 s on 4 vCPUs (AMD EPYC).", "r²SCAN single point with band energies, 2 runs (4 atoms, 3,872 k-points, spin-polarised): 15 s (bands at 354 k-points) and 16 s (bands at 320 k-points) on 16 vCPUs (AMD EPYC).", "BoltzTraP2, band interpolation and Boltzmann transport, 2 runs (4 atoms, 6 bands): 8 s (140 irreducible k-points) and 8 s (354 irreducible k-points) on 4 vCPUs (Intel Xeon).", "Together these used 12 vCPU-minutes."]}}